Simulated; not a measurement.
{"formula": "NaCaVCl6", "space_group": "P-31c", "property": "magnetic ground state among collinear orders", "method": {"name": "r²SCAN+U+rVV10 (U = 1 eV on V)", "program": "dft", "known_error": "On oxides and halides with a U in our tests, it told rightly whether a magnet has a net moment or is an antiferromagnet in 158 of 184, missed measured ordered moments by 0.3 μB on average, and gave an order to 10 of 11 that really have none. Its competing phases and elements may have used any of our builds. Put on one zero, their energies agreed within 0.13 meV per atom in nine of ten, but about one magnetic run in fifty ended in another state."}, "notes": ["The moments are spins alone, and a site's is that within a sphere whose radius is about 0.4 of its atom's shortest bond.", "In our tests on five chlorides and bromides, the gap in r²SCAN with a U was up to 1.5 eV too narrow."], "caution": "Some of these results are doubtful; see the notes after them.", "values": {"magnetic_order": "ferromagnetic", "kind_of_order_is_decided_in_this_method": false, "net_moment_μB_per_formula_unit": 2.0, "magnetisation_T": 0.11, "site_moments_μB": {"V": 1.76}, "list_of_orders": [{"order": "parallel spins", "energy_meV_per_magnetic_atom": 0}, {"order": "spins opposed in 2/3 of the V–V pairs at 6.61 Å and 1/3 at 6.97 Å", "energy_meV_per_magnetic_atom": 0.1}, {"order": "spins opposed in 2/3 of the V–V pairs at 6.61 Å and half at 6.97 Å", "energy_meV_per_magnetic_atom": 0.2}, {"order": "spins opposed in 2/3 of the V–V pairs at 6.61 Å and 2/3 at 6.97 Å", "energy_meV_per_magnetic_atom": 0.3}]}, "structure": {"cell": {"a": 6.613, "c": 11.656}, "sites": [["Na", "2b", 0, 0, 0], ["Ca", "2c", "1/3", "2/3", 0.25], ["V", "2d", "2/3", "1/3", 0.25], ["Cl", "12i", 0.0364, 0.3714, 0.631]], "relaxed_in": "r²SCAN+U+rVV10 (U = 1 eV on V)", "starting_structure": "a calculated one from the Alexandria database"}, "ground_state": {"method": "r²SCAN+U+rVV10", "program": "dft", "energy_above_hull_meV_per_atom": 12}, "notes_on_the_results": {"notes": ["By their coarse meshes of k-points, the list's energies can be several meV off.", "The lowest orders that were compared lie within 1 meV per magnetic atom of each other, so in this method the crystal would order only below about 10 K, if at all, unless other pairs of spins couple more strongly.", "The magnetic order is undecided, since the lowest states are too close to rank with confidence. One of them has opposed spins and no net moment, and the values are for another.", "This is the lowest state found from seven collinear starts. The list's distances and energies, per V, are from rougher runs with fewer k-points, on the structure relaxed from parallel spins. With the full k-points, and relaxed only where that promised a gain, the best other state lies 0.1 meV per V higher. The gap depends on the order: in r²SCAN+U+rVV10 and on the same k-points, another state, with opposed spins and no net moment, has a gap that is 0.12 eV wider. The list leaves out further states, from +0.3 up.", "The electrons with a U may settle in several states, and this is the lowest that a search found in this cell."]}}